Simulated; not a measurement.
{"formula": "KSmP2S6", "space_group": "P2_1", "property": "refractive index and optical absorption", "method": {"name": "r²SCAN by independent particles, moved to HSE06's gap, without excitons, local fields, phonons or spin–orbit coupling", "program": "our DFT code"}, "notes": ["The 4f electrons of Sm are held in the core, so every transition from or to them is missing, and the real crystal can absorb light below these onsets.", "The onsets share the error of HSE06's gap. In our tests on six semiconductors with 4f electrons in the core, HSE06's gap was narrower than the measured one, mostly an edge of absorption, by 0.35 eV on average and by up to 0.6.", "Coordinates of k are in the reciprocal axes of the conventional cell.", "The remaining notes are on the crystal's structure and ground state.", "Sm is calculated as trivalent, with its 4f electrons held in the core, so their moment and levels are left out. Its PAW file is pslibrary's, regenerated with an added f projector that was set by agreement with VASP.", "Sm's empty 4f level may really lie below the conduction band, and narrow the gap.", "The gap in r²SCAN is usually too narrow, unless a real 4f level lies inside it."], "structure": {"cell": {"a": 6.544, "b": 7.438, "c": 10.055, "beta": 92.9}, "sites": [["K", "2a", 0.1908, 0, 0.5008], ["Sm", "2a", 0.2866, 0.2254, 0.9972], ["P", "2a", 0.1729, 0.714, 0.8298], ["P", "2a", 0.3002, 0.4917, 0.7098], ["S", "2a", 0.0953, 0.2999, 0.2512], ["S", "2a", 0.0974, 0.2919, 0.7318], ["S", "2a", 0.1344, 0.5992, 0.0124], ["S", "2a", 0.3322, 0.5789, 0.5268], ["S", "2a", 0.3986, 0.9059, 0.8344], ["S", "2a", 0.4445, 0.923, 0.1728]], "relaxed_in": "r²SCAN", "starting_structure": "a calculated one from the Open Quantum Materials Database"}, "values": {"refractive_index_at_long_wavelengths": 2.25, "electronic_permittivity": 5.08, "refractive_index_at_589_nm": 2.35, "refractive_index_at_589_nm_by_polarisation": {"along b": 2.32, "at 42° from c": 2.35, "at 45° from a": 2.39}, "birefringence_at_long_wavelengths": 0.069, "birefringence_at_589_nm": 0.073, "abbe_number": 17, "onset_of_direct_absorption_at_1_per_μm_eV": 3.8, "onset_above_band_gap_eV": 0.22, "onset_of_direct_absorption_at_10_per_μm_eV": 4.03, "direct_absorption_at_589_nm_per_μm": 0, "efficiency_of_an_ideal_solar_cell_0.5_μm_thick_by_direct_absorption_percent": 0.4}, "ground_state": {"method": "r²SCAN", "program": "our DFT code", "energy_above_hull_meV_per_atom": 0, "magnetic_order_without_4f_moments": "none"}, "notes_on_the_results": {"notes": ["Every transition is moved up by 0.65 eV, which makes the least direct gap 3.61 eV, as in HSE06. The band gap in HSE06 is 3.57 eV, and without phonons nothing is absorbed between the two.", "The transition across r²SCAN's least direct gap, at the zone-boundary point k = (0, 0, 0.5), is weak: its Kane energy 2|p|²/m is 0.03 eV, as a mean over polarisations. The first transition at that point whose mean Kane energy is 1 eV or more lies 1.27 eV higher.", "The polarisations' onsets lie close together: their spread, from where one reaches 1 per μm to where all do, is 0.07 eV.", "Up to 11 eV, the mean ε₂, smoothed, has peaks of 7.3 at 6.4 eV and 6.5 at 8.6 eV."], "on_the_method": {"known_error": "We have no test with 4f electrons held in the core, and in our tests on 54 other crystals with direct gaps over 1.2 eV, it missed the refractive index measured below the gap by 3% on average."}}, "run_times": {"this_property": ["Our DFT code, HSE06 single point with band energies (20 atoms, 24 k-points, bands at 5 k-points): 2.9 min on 32 vCPUs (AMD EPYC).", "Our DFT code, r²SCAN single point with independent-particle optics, 2 runs (20 atoms, 36 k-points): 56 s (1 k-point for the optics, 50 empty bands) and 10 min (100 empty bands) on 4 vCPUs (AMD EPYC).", "Together these used 2.3 vCPU-hours."]}}